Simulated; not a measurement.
{"molecule": "TaHF", "what": "The cross section and rate for the ionisation of fluorohydridotantalum by electrons, with its polarisability, in the gas", "formula": "HFTa", "about": "Each species is calculated as one molecule in vacuum, in its lowest form found. Molecules are chosen to fill series, and some have never been made.", "series": ["The ions of MHF, in the gas", "The ions of TaFX, in the gas", "The ions of TaHX, in the gas", "The ions of TaHₙF, in the gas", "The ions of TaH₂₋ₙFₙ, in the gas", "The ions of TaHFₙ, in the gas"], "method": {"structure": "The lowest form found of the neutral, a quartet, from starts that the learned potential OrbMol-v2 proposed. It was relaxed in ωB97X-D3(BJ), in PySCF.", "cross_section": "The binary-encounter-Bethe (BEB) model of Kim and Rudd (Phys. Rev. A 50, 3954), a formula with no fitted constant, on the binding and kinetic energies of Hartree–Fock orbitals from PySCF 2.15.1. Those are in def2-TZVP. The level with the largest share (71%) of the orbital that ωB97X-D3(BJ)'s ion lacks is moved to ωB97M-V's vertical ionisation energy, as is any that lies above that, and the others keep Hartree–Fock's energies, which are often too deep. The rates depend strongly on those levels, so they're rougher than the peak. It's the total over all the ions that a collision gives, but leaves out excitation followed by autoionisation. Orbitals of like energies are listed together. Atoms beyond Ne have that basis uncontracted, and SBKJC core potentials, after Huo and Kim (Chem. Phys. Lett. 319, 576). Ionisation from those cores is left out.", "on_G₀W₀'s_levels": "The same sum, on ωB97X-D3(BJ)'s orbitals in that basis, with their binding energies from PySCF's G₀W₀ (density-fitted, by analytic continuation), and with no level moved. Each estimates a band of the photoelectron spectrum, without spin–orbit coupling, though beyond about 20 eV a real band often breaks up into satellites. Levels that DFT puts deeper than 40 eV only keep DFT's energies, and are marked so. A level's make-up is Löwdin's, in the free atoms' orbitals. Each spin has levels of its own, which only roughly stand for the ion's multiplets.", "dipole_and_polarisability": "ωB97M-V without its VV10 term, in PySCF, with all electrons in x2c-TZVPPall and diffuse functions. The polarisability is the electronic part alone, from the dipole in small static fields."}, "checks_against_measurements": ["On 1 measured peak cross section of a transition metal's compound, BEB on Hartree–Fock's levels is off by 0.30 Å² (2.0%), but that is too few to judge. BEB on G₀W₀'s levels is off by 9.7%.", "The rates, and the cross sections away from the peak, aren't checked.", "On 23 measured first photoelectron bands of transition metals' compounds (mostly closed shells), G₀W₀ is off by a mean of 0.25 eV (2.6%) and at most 0.7 eV, which passes the limit of 5% that was set beforehand. Their deeper levels aren't checked.", "On 16 measured polarisabilities (of hydrides, halides, three metallocenes and OsO4), ωB97M-V is off by a mean of 0.31 Å³ (3.6%), which passes the limit of 6% that was set beforehand, as do its trends. It had no case like this one, so this counts as unchecked."], "doubts": ["Some of these results are doubtful; see the notes after them."], "vertical_ionisation_energy_eV": {"ωB97M-V": 7.84, "PBE0-D3(BJ)": 7.95, "r²SCAN-D4": 7.91, "B2GP-PLYP-D3(BJ)": 7.8, "CCSD(T)": 7.85}, "Hartree–Fock_orbitals_[binding_eV,kinetic_eV,electrons]": [[8.7, 28.1, 1, "moved to the ionisation energy"], [9.1, 38.5, 1], [9.2, 33.4, 1], [11.7, 18.0, 1], [11.9, 19.3, 1], [17.2, 79.3, 4], [18.0, 81.9, 2], [41.3, 104.7, 2], [46.8, 47.6, 2], [49.2, 49.1, 1], [50.9, 46.3, 3], [86.8, 36.1, 1], [89.0, 35.5, 1], [714.7, 1013.4, 2]], "BEB_cross_section_Å²": {"8 eV": 0.0199, "10 eV": 0.416, "12 eV": 0.993, "15 eV": 2.03, "20 eV": 3.44, "30 eV": 5.24, "50 eV": 6.42, "70 eV": 6.66, "100 eV": 6.45, "200 eV": 5.19, "500 eV": 3.12, "1000 eV": 1.92}, "its_peak": {"eV": 70, "Å²": 6.66}, "BEB_rate_coefficient_for_Maxwellian_electrons_m³_per_s": {"kT = 2 eV": {"value": 5.1e-16, "with_the_methods'_highest_and_lowest_ionisation_energies": [4.9e-16, 5.1e-16]}, "kT = 3 eV": {"value": 2.9e-15, "with_the_methods'_highest_and_lowest_ionisation_energies": [2.9e-15, 3e-15]}, "kT = 5 eV": {"value": 1.4e-14, "with_the_methods'_highest_and_lowest_ionisation_energies": [1.4e-14, 1.4e-14]}, "kT = 10 eV": {"value": 5.8e-14, "with_the_methods'_highest_and_lowest_ionisation_energies": [5.7e-14, 5.8e-14]}}, "on_G₀W₀'s_levels": {"G₀W₀_levels_[binding_eV,kinetic_eV,electrons,make-up]": [[7.7, 37.4, 2, "92% Ta 5d"], [8.5, 25.3, 1, "49% Ta 5d, 46% Ta 6s"], [11.0, 20.0, 1, "66% H 1s"], [11.4, 21.0, 1, "62% H 1s"], [15.3, 79.6, 4, "92% F 2p"], [16.0, 82.1, 2, "86% F 2p"], [35.8, 107.7, 2, "88% F 2s"], [43.4, 47.2, 2, "100% Ta 5p", "DFT's"], [45.5, 46.5, 4, "97% Ta 5p", "DFT's"], [79.1, 36.4, 2, "99% Ta 5s", "DFT's"], [673.5, 1012.9, 2, "100% F 1s", "DFT's"]], "BEB_cross_section_Å²": {"8 eV": 0.0587, "10 eV": 0.675, "12 eV": 1.41, "15 eV": 2.54, "20 eV": 4.23, "30 eV": 6.16, "50 eV": 7.41, "70 eV": 7.63, "100 eV": 7.35, "200 eV": 5.86, "500 eV": 3.5, "1000 eV": 2.14}, "its_peak": {"eV": 68, "Å²": 7.63}, "BEB_rate_coefficient_for_Maxwellian_electrons_m³_per_s": {"kT = 2 eV": 7.3e-16, "kT = 3 eV": 4e-15, "kT = 5 eV": 1.8e-14, "kT = 10 eV": 7e-14}, "agreement": "Its first level, at 7.69 eV, is 3% below ωB97M-V's vertical ionisation energy without its spin–orbit shift. Its peak is 15% above that on Hartree–Fock's levels, and its rate at kT = 3 eV is 34% above theirs."}, "in_ωB97M-V": {"dipole_moment_D": 1.45, "mean_polarisability_Å³": 8.54}, "atoms_in_ωB97X-D3(BJ)_Å": "Ta 0.000 0.000 0.000; H 1.651 0.603 0.460; F -1.510 0.849 -0.706", "notes_on_the_results": {"doubts": ["The doublet of TaHF lies too close to its quartet to be sure of its spin."]}, "run_times": ["ωB97X-D3(BJ) relaxations of a neutral species, with its vibrations, and its single points in four functionals and with spin–orbit coupling, and its ions at that structure, its Hartree–Fock orbitals and its dipole in small fields, in PySCF (3 atoms): 463 s on 4 vCPUs (AMD EPYC).", "ωB97X-D3(BJ) single points of a neutral and its cation, with the neutral's Hartree–Fock orbitals and G0W0 levels, in PySCF (3 atoms): 17 s on 4 vCPUs (Intel Xeon)."]}